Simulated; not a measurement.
{"formula": "Sc3AgZn8", "space_group": "R3m", "property": "relaxed structure and formation energy", "method": {"name": "r²SCAN", "program": "dft", "known_error": "On alloys and other crystals with few anions or none in our tests, it missed measured formation enthalpies by 0.05 eV per atom and volumes by 1.5% on average. Its competing phases and elements may have used any of our builds. Put on one zero, their energies agreed within 0.13 meV per atom in nine of ten, but about one magnetic run in fifty ended in another state."}, "notes": ["A learned potential took the relaxation's first steps, and DFT finished it. No distortion of lower symmetry was looked for, except any that an order of spins or orbitals brings, so the crystal may be unstable against one.", "The hull is built from a list of measured and predicted phases of these elements, in the same method. Most of those were relaxed by a learned potential and then loosely by DFT, which in a few left the potential's cell as it was.", "In our tests the cohesive energies of 22 transition metals missed by 0.4 eV per atom on average, and a compound carries its elements' errors in proportion.", "The states at the Fermi level are averaged over about 0.1 eV.", "A label such as Sc1 counts that element's sites, in the structure's order.", "The formation energy is relative to hcp Sc (ferromagnetic in r²SCAN, unlike the real metal; the moments lower that metal by about 40 meV per Sc atom), fcc Ag and hcp Zn.", "Our list of phases has no other structure of this formula, so none was compared."], "structure": {"cell": {"a": 5.139, "c": 25.374}, "sites": [["Sc", "3a", 0, 0, 0], ["Sc", "3a", 0, 0, 0.1252], ["Sc", "3a", 0, 0, 0.5049], ["Ag", "3a", 0, 0, 0.6267], ["Zn", "3a", 0, 0, 0.3136], ["Zn", "3a", 0, 0, 0.8148], ["Zn", "9b", 0.1658, 0.8342, 0.3976], ["Zn", "9b", 0.1664, 0.8336, 0.8972]], "relaxed_in": "r²SCAN", "before_relaxation": {"source": "a calculated one from the Alexandria database", "space_group": "R3m", "cell": {"a": 5.205, "c": 25.537}, "sites": [["Sc", "3a", 0, 0, 0], ["Sc", "3a", 0, 0, 0.1245], ["Sc", "3a", 0, 0, 0.504], ["Ag", "3a", 0, 0, 0.6267], ["Zn", "3a", 0, 0, 0.3134], ["Zn", "3a", 0, 0, 0.8139], ["Zn", "9b", 0.166, 0.834, 0.3973], ["Zn", "9b", 0.1663, 0.8337, 0.8964]]}}, "values": {"formation_energy_eV_per_atom": -0.322, "energy_above_hull_meV_per_atom": 25, "cohesive_energy_eV_per_atom": 2.55, "band_gap_eV": 0.0, "states_at_fermi_level_per_eV_per_atom": 0.47, "unenhanced_sommerfeld_coefficient_mJ_per_K2_per_mol_of_atoms": 1.12, "density_g_per_cm3": 6.57, "volume_Å3_per_atom": 16.12, "magnetic_order": "none", "dimensions_of_bonding": 3, "is_polar": true, "nearest_neighbours_Å": {"Zn–Zn": 2.56, "Sc–Zn": 2.97, "Ag–Zn": 3.01}, "neighbours": {"Sc1": "12 Zn (3 at 3.00, 3 at 3.01 and 6 at 3.04 Å), 3 Ag at 3.14 Å and 1 Sc at 3.18 Å", "Sc2": "12 Zn (6 at 3.00, 3 at 3.02 and 3 at 3.06 Å) and 4 Sc (1 at 3.18 and 3 at 3.19 Å)", "Sc3": "12 Zn (6 at 2.97, 3 at 3.03 and 3 at 3.10 Å), 1 Ag at 3.09 Å and 3 Sc at 3.19 Å", "Ag": "12 Zn (3 at 3.01, 6 at 3.02 and 3 at 3.04 Å) and 4 Sc (1 at 3.09 and 3 at 3.14 Å)", "Zn1": "6 Zn (3 at 2.58 and 3 at 2.59 Å), 3 Sc at 3.01 Å and 3 Ag at 3.01 Å [icosahedron]", "Zn2": "6 Zn (3 at 2.56 and 3 at 2.60 Å) and 6 Sc (3 at 3.02 and 3 at 3.03 Å) [icosahedron]", "Zn3": "6 Zn at 2.56 to 2.60 Å, 5 Sc (2 at 3.00, 2 at 3.04 and 1 at 3.10 Å) and 1 Ag at 3.04 Å [icosahedron]", "Zn4": "6 Zn (1 at 2.56, 4 at 2.57 and 1 at 2.58 Å), 4 Sc (2 at 2.97, 1 at 3.00 and 1 at 3.06 Å) and 2 Ag at 3.02 Å [icosahedron]"}, "lowest_mixture_of_other_formulas": [{"formula": "ScZn3", "space_group": "Pnma", "share_of_atoms": 0.75, "formation_energy_eV_per_atom": -0.359, "structure_is_by_analogy": true}, {"formula": "Sc2Ag4Zn3", "space_group": "Fmmm", "share_of_atoms": 0.188, "formation_energy_eV_per_atom": -0.276, "structure_is_by_analogy": true}, {"formula": "ScZn2", "space_group": "P6/mmm", "share_of_atoms": 0.062, "formation_energy_eV_per_atom": -0.407, "structure_is_by_analogy": true}], "energy_above_that_mixture_meV_per_atom": 25}, "notes_on_the_results": {"notes": ["No lower state came from starting with parallel or opposed spins. The first, coarse run had moments, which died in the relaxation."]}, "run_times": {"relaxation_and_ground_state": ["The learned potential PET-MAD, first guess at the structure, which DFT may not use (12 atoms): 14 s on 4 vCPUs (AMD EPYC).", "r²SCAN single point, 8 runs (12 atoms): from 19 s to 68 s (both of those: 196 k-points, spin-polarised, light settings) on 4 vCPUs (Intel Xeon), summing to 4.6 min.", "r²SCAN single point, 4 runs (24 atoms, spin-polarised, light settings): from 26 s to 53 s (both of those: 98 k-points) on 16 vCPUs (AMD EPYC), summing to 2.8 min.", "r²SCAN relaxation, 2 runs (12 atoms, 196 k-points, spin-polarised): 20 s (5 steps) and 24 s (6 steps) on 16 vCPUs (AMD EPYC).", "r²SCAN single point with band energies (12 atoms, 256 k-points, bands at 150 k-points): 15 s on 16 vCPUs (AMD EPYC).", "Together these used 80 vCPU-minutes."]}}